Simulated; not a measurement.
{"formula": "Al4GeO8", "space_group": "C2/m", "property": "point defect", "of": {"defect": "Ga on Ge's site"}, "method": {"name": "HSE06 supercell at one k-point, with the atoms held where r²SCAN left them after a search in PBEsol, and corrected for its size", "program": "VASP 6.6.1, with our DFT code for the band gap and the permittivities, and pydefect 0.10.1 for the correction", "known_error": "Only two deep acceptors' levels were checked, which were 0.06 and 0.13 eV deeper than measured; it binds localised holes less deeply than our study in r²SCAN, by up to 2 eV in the widest gaps."}, "notes": ["Charges from +1 to −1 were calculated, in a supercell of 104 atoms whose images lie 10.8 Å apart. There, at one mean-value k-point, away from Γ, VASP relaxed ten defect structures with PBEsol, and then, with r²SCAN, the best at each charge that the defect held. A relaxation stops, often at its first step in the second functional, once it is predicted to gain under 4 meV more in the first or 8 meV in the second, and that gain is counted. One that runs out of steps may have up to 50 meV left. The size correction (after Kumagai and Oba) uses a static permittivity of 7.5 to 9.0 by axis.", "Only the nearest neighbours are listed, so longer bonds may be left out.", "The remaining notes are on the crystal's structure and ground state.", "The gap in r²SCAN is typically 20 to 30% too narrow, by our tests."], "caution": "Some of these results are doubtful; see the notes after them.", "structure": {"cell": {"a": 11.731, "b": 2.911, "c": 9.144, "beta": 124.61}, "sites": [["Al", "4i", 0.2396, 0, 0.6357], ["Al", "4i", 0.4622, 0, 0.2856], ["Ge", "2a", 0, 0, 0], ["O", "4i", 0.1072, 0, 0.69], ["O", "4i", 0.1651, 0, 0.2205], ["O", "4i", 0.3557, 0, 0.5403], ["O", "4i", 0.4386, 0, 0.0773]], "relaxed_in": "r²SCAN", "starting_structure": "a calculated one, made by putting other elements into a structure from the Materials Project or the Crystallography Open Database and relaxing it with the learned potential PET-OMat"}, "values": {"host_band_gap_eV": 5.95, "stable_charges": [0, -1], "further_charges_may_be_stable": true, "transition_levels": [{"charges": "0/-1", "above_valence_band_eV": 0.97, "below_conduction_band_eV": 4.98}]}, "ground_state": {"method": "r²SCAN", "program": "our DFT code", "energy_above_hull_meV_per_atom": 16, "magnetic_order": "none"}, "notes_on_the_results": {"notes": ["VASP then ran HSE06 on three of the defect's structures and on the perfect cell, with the atoms held. Those are the states that were stable in r²SCAN or might become so, and the hybrid hasn't tested any other charge. The valence-band top is the perfect cell's highest level, moved by r²SCAN's step from its k-point to the true top, and the gap of 5.9 eV is HSE06's by our DFT code.", "As the Fermi level rises through the gap, the defect's charge goes from 0 to −1. (0/−1) lies 0.97 eV above the valence-band top and 4.98 eV below the conduction-band bottom. No positive state was found to be stable in the gap (but no starting structure put a second hole into the first one's distortion).", "Counting from the valence-band top, the study from r²SCAN's energies, in the same gap, has (0/−1) at 1.78 eV. That study's energy at a charge of 0 isn't plain r²SCAN's, whose self-interaction tends to spread a carrier. The trapped hole's energy is taken from its orbital, as calculated in the same structure without that carrier.", "At a charge of −1, it has 6 O at 1.90 to 2.01 Å, where Ge had 6 O at 1.84 to 1.93 Å. At a charge of 0, with one unpaired electron and 76% of the atoms' spin on one O, it has 6 O at 1.83 to 2.02 Å, where Ge had 6 O at 1.84 to 1.93 Å.", "With self-interaction taken out, the study in r²SCAN traps a hole 1.78 eV from the valence-band top, at a charge of 0. Methods can differ by half an eV or more on such a carrier, even on one structure.", "HSE06 often makes so wide a gap too narrow, by a few tenths of an eV or, in the widest, by over 2 eV, so levels may lie further from one edge or both than is given, and one just inside the true gap may be missed."]}, "run_times": {"this_property": ["Our DFT code, r²SCAN single point (13 atoms, 80 k-points): 5 s on 4 vCPUs (Intel Xeon).", "Our DFT code, HSE06 single point with band energies (13 atoms, 48 k-points, bands at 1 k-point): 23 s on 16 vCPUs (Intel Xeon).", "Our DFT code, r²SCAN single point with band energies (13 atoms, 144 k-points, bands at 4 k-points): 9 s on 4 vCPUs (Intel Xeon Platinum 8488C).", "Our DFT code, r²SCAN DFPT Γ-point phonons, permittivity and Born charges with their ground state (13 atoms, 80 k-points, further k-points of its own for the field's response): 13 s on 16 vCPUs (AMD EPYC).", "pydefect, finite-size charge corrections, 16 runs: 2 to 3 s each on 4 vCPUs (AMD EPYC), summing to 39 s.", "Its runs, timed or not, include those on the perfect crystal, and the semilocal search for the defect's structures."]}}